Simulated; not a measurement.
{"formula": "Sc2CoPd", "space_group": "Fm-3m", "property": "plasma frequency and Fermi velocity", "method": {"name": "r²SCAN", "program": "The DFT code and BoltzTraP2 26.3.1", "known_error": "In our tests on 28 metals, its plasma frequencies missed the measured ones by 13% in the median and were mostly too high, most of all in the magnets Fe and FeSn, at 1.7 and 2.6 times the measured."}, "notes": ["BoltzTraP2 interpolated the bands from 144 irreducible k-points. The sums over the Fermi surface are at 300 K, without spin–orbit coupling. The plasma frequency is Drude's, unscreened. All electrons are taken to have one mean free path λ, which isn't calculated. Correlations that make electrons heavier are left out.", "These are the figures of the magnetic order that is given, and can change much with that order.", "The remaining notes are on the crystal's structure and ground state.", "r²SCAN puts the magnetic metals Cr, Fe and Co too low in energy beside many of their compounds, so one that has been made can seem unstable, most of all where that element is among its competing phases.", "r²SCAN can give a metal moments that are too large, or that the real one lacks, and can choose the wrong order."], "values": {"plasma_frequency_eV": 4.27, "rms_fermi_velocity_1e5_m_per_s": 5.17, "resistivity_times_mean_free_path_1e-16_ohm_m2": 14.6}, "structure": {"cell": {"a": 6.471}, "sites": [["Sc", "8c", 0.25, 0.25, 0.25], ["Co", "4a", 0, 0, 0], ["Pd", "4b", 0.5, 0.5, 0.5]], "relaxed_in": "r²SCAN", "starting_structure": "a calculated one from the Alexandria database"}, "ground_state": {"method": "r²SCAN", "program": "dft", "energy_above_hull_meV_per_atom": 50, "magnetic_order": "antiferromagnetic"}, "notes_on_the_results": {"notes": ["On their own k-mesh, these sums have 0.44 states per eV and atom at the Fermi level.", "The remaining notes are on the crystal's structure and ground state.", "The crystal lies 50 meV per atom above another structure of this formula, one from Alexandria in space group P4/mmm."]}, "run_times": {"this_property": ["r²SCAN single point with band energies, 3 runs (8 atoms, 1,728 k-points, spin-polarised): from 39 s (bands at 60 k-points) to 54 s (bands at 144 k-points) on 16 vCPUs (Intel Xeon), summing to 2.4 min.", "BoltzTraP2, band interpolation and Boltzmann transport, 2 runs (8 atoms, 10 bands): 6 s (144 irreducible k-points) and 9 s (60 irreducible k-points) on 4 vCPUs (AMD EPYC).", "Together these used 39 vCPU-minutes."]}}